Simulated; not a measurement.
{"formula": "La2CoGa10", "space_group": "I4/mmm", "property": "optical response and colour of a metal", "method": {"name": "r²SCAN", "program": "dft", "known_error": "In our tests on 21 metals, its reflectance near 633 nm missed the measured one by 4 percentage points in the median, but by 19 to 28 in copper, TiN and AuAl₂, and in an earlier test by 38 in VN."}, "notes": ["The spectrum is that of independent particles, without local fields or spin–orbit coupling. The free electrons' damping isn't calculated, but taken as 0.1 eV. The transitions between bands are smeared by 0.1 eV, and their lifetimes, which would smooth peaks and dips, are left out.", "A reflectance is a flat surface's at normal incidence, and the colour is that of its mirror reflection in daylight. They and ε are means over polarisations. The film is free-standing and has that mean ε, and the sunlight is AM1.5G. The sphere is far smaller than the wavelength, and a value for a range is a mean over photon energy. The dip is the lowest clear local minimum from 390 to 750 nm, and its place is only rough.", "r²SCAN misplaces the f levels of La, so the transitions from or to them are unreliable.", "The lowest plasmon is taken as the first energy at which ε₁ rises through zero with an ε₂ under 2, or under 5 if that zero is sharp. The strongest peak of energy loss can lie far higher. Over 8 eV ε₁ often grazes zero, so the plasmon can be many eV wide, and another zero could have counted. Its energy hasn't been tested against measurement."], "values": {"unscreened_plasma_energy_of_free_electrons_eV": 3.59, "least_unscreened_plasma_energy_over_polarisations_eV": 2.58, "polarisation_of_plasmon_and_onset": "across c", "lowest_plasmon_eV": 14.05, "interband_onset_eV": null, "reflectance_percent": {"450 nm": 54, "550 nm": 62, "633 nm": 65, "650 nm": 65}, "permittivity_at_633_nm": {"ε1": -7.2, "ε2": 33}, "dip_in_reflectance": {"wavelength_nm": 450, "reflectance_percent": 54}, "interband_ε2": {"0.5 eV": 89, "0.75 eV": 45, "1 eV": 32, "1.25 eV": 29, "1.5 eV": 35, "2 eV": 31, "3 eV": 21, "5 eV": 9.1}, "plasmonic_quality_−ε1/ε2_at_633_nm": 0.22, "colour_CIELAB": {"L*": 83, "a*": 0, "b*": 6, "C*": 6}, "sunlight_absorbed_by_an_opaque_piece_percent": 38, "daylight_through_a_10_nm_film_percent": 16, "width_of_hyperbolic_range_eV": 0.0, "absorption_of_a_small_sphere_in_water_um2_per_um3": {"400 to 700 nm": 12, "700 to 1350 nm": 3.7}, "mean_interband_ε2_from_800_to_2500_nm": 41}, "structure": {"cell": {"a": 4.297, "c": 26.549}, "sites": [["La", "4e", 0, 0, 0.1413], ["Co", "2a", 0, 0, 0], ["Ga", "4d", 0, 0.5, 0.25], ["Ga", "4e", 0, 0, 0.304], ["Ga", "4e", 0, 0, 0.3961], ["Ga", "8g", 0, 0.5, 0.0472]], "relaxed_in": "r²SCAN", "starting_structure": "a guess, made by putting other elements into another crystal's structure, and relaxing or resizing it with learned potentials"}, "ground_state": {"method": "r²SCAN", "program": "dft", "energy_above_hull_meV_per_atom": 0, "magnetic_order": "none"}, "notes_on_the_results": {"notes": ["The free electrons' plasma energy is 3.59 eV (4.0 across c and 2.6 along c). The plasmon is given for light polarised across c, where the crystal conducts best. That polarisation's ε₁ first rises through zero at 1.26 eV, but with an ε₂ of 32 that is too damped to count as a plasmon. The lowest zero that is sharp, or has little loss, is the plasmon at 14.05 eV.", "Up to 8 eV, the mean ε₂ of the transitions between bands has a local peak of 40 at 1.7 eV. For light polarised across c, the ε₂ of the transitions between bands is already over 1 at 0.3 eV, the lowest energy that is looked at, so no onset is given. A clear window, in which it stays under 1 just above the plasmon, is looked for only where the plasmon lies under 5 eV.", "At 633 nm, depending on the polarisation, it reflects 63% across c and 69% along c, a contrast of 6 points.", "The absorption of a small sphere of it in water has no strong, clear peak between 0.5 and 5 eV, but rises to 57 μm² per μm³ by 5 eV. The sphere's plasmon needs ε₁ near −3.5 and a small ε₂.", "From 0.73 eV to 1.26 eV, ε₁ is negative for one polarisation and positive for another, and that is the widest of several such stretches. But to count as hyperbolic it has to be larger in size than ε₂ in both, and no such range is 0.05 eV wide. Within that stretch it comes nearest at 0.94 eV, where ε is −15 + 39i across c and 11 + 28i along c."]}, "run_times": {"this_property": ["r²SCAN single point with independent-particle optics (13 atoms, 256 k-points, 128-point k-mesh for the optics, 186 bands, k·p interpolation between the k-points): 2.3 min on 4 vCPUs (AMD EPYC)."]}}